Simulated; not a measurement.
{"subject": "Segregation of C as an interstitial to the Σ3 (111)[1-10] symmetric tilt boundary of NiAl (CsCl type)", "series": ["Guests as interstitials at the Σ3 (111)[1-10] symmetric tilt boundary of NiAl (CsCl type), in which the guest changes", "C as an interstitial at the grain boundaries of NiAl (CsCl type), in which the boundary changes"], "method": "Plane-wave PAW r²SCAN, at a cutoff of 480 eV, with no spin–orbit coupling, zero-point energy or entropy. The periodic cell has 128 sites and one guest for every 0.57 nm² of the boundary, 8.1 Å from its images. Its size is fixed, and its second boundary, whose atoms are held, is 13.6 Å away. The learned potential PET-MAD proposed forms at the boundary from 49 starts. r²SCAN relaxed 5 of those forms, mostly the likeliest to be lowest. The perfect crystal, in a cell of 128 sites, was searched likewise. The potential also started the guest on the host's sites, with that atom pushed into a hole or onto the face, and in further holes. Forms that DFT found lower from those are included. Throughout, the perfect crystal included, the guest is an added atom. It may prefer another sort of site, which isn't compared here. A guest beside a vacancy wasn't tried, and a large one may lie lower there. Relaxations ran to 0.015 eV/Å, looser than the program's default, on 6 k-points with a Gaussian smearing of 0.25 eV. Each energy is a single point on 35 k-points, at a smearing of 0.15 eV, with a search for lower electronic states, extrapolated to no smearing. In those the program solves a few k-points and interpolates to the rest, which isn't its default, and the search's trials take a coarser mesh. The other cells' meshes are about as dense. The other methods are such single points on r²SCAN's lowest structures, scaled to their own volume of NiAl: PBEsol (390 eV, lengths × 0.9993) and RPBE (390 eV, lengths × 1.0186). Neighbours are an element's atoms up to 1.25 times as far as its nearest. A segregation energy is a form's energy less that of the guest's lowest form in the perfect crystal, so a negative one means that the boundary binds it. Whether the guest would dissolve or precipitate isn't tested.", "known_errors": "In our tests on 6 cases in conducting compounds, twice the area moved the lowest segregation energy by 0.03 eV on average (3% of the mean size, and at most 0.05 eV), and the change in the work of separation by 0.02 eV on average (2% of the mean size, and at most 0.03 eV). Harder searches on other potentials found a form over 0.05 eV lower, in the bulk or at the boundary, in 1 of 20 random cases, and on the faces in 1 of 20. The wider cells were of NiAl, RuAl and TiN, the searches were in those, ZrN and TaN, and neither had a silicide or an antisite. An added guest in a conducting compound has many forms. ", "lab_check": "Too few measurements could be compared to pass or fail our segregation energies in conducting compounds. Against the only one, a loosely measured free energy in NiAl, r²SCAN bound the guest too strongly, by 438% of the measured size.", "clean_boundary": {"method": "r²SCAN", "crystal": "CsCl type", "sigma": 3, "disorientation_deg": 60.0, "energy_J_m2": 0.834, "excess_volume_A": 0.34, "work_of_separation_J_m2": 3.69, "roomiest_hole_radius_A": 1.94, "roomiest_hole_radius_in_the_bulk_A": 1.6, "repeat_in_coincidence_cells": 1, "found_by": "A search of 665 trials on interatomic potentials, ranked by the learned PET-MAD, varied the grains' slide, the boundary's number of atoms and its repeat, at the crystal's composition. r²SCAN relaxed the lowest candidates, and this is the lowest of those that ended soundly, or the simplest that ties with it."}, "in_the_perfect_crystal": [{"form": "interstitial", "r²SCAN": {"nearest_site_of_the_clean_cell_A": 1.43, "guest_to_neighbours_A": {"Al": [1.85, 1.86], "Ni": [1.95, 1.95, 1.95, 1.95]}, "guest_Voronoi_volume_A3": 7.1, "largest_move_of_the_host_A": 0.42, "guest_Bader_charge_e": -1.99}}, {"form": "interstitial", "r²SCAN": {"nearest_site_of_the_clean_cell_A": 1.43, "guest_to_neighbours_A": {"Ni": [1.8, 1.8], "Al": [2.04, 2.04, 2.04, 2.04]}, "guest_Voronoi_volume_A3": 7.5, "largest_move_of_the_host_A": 0.37, "guest_Bader_charge_e": -2.45, "above_the_lowest_eV": 0.06}}], "at_the_boundary": [{"form": "interstitial, on the plane", "such_places_per_nm2": 21.12, "r²SCAN": {"nearest_site_of_the_clean_cell_A": 1.69, "guest_to_neighbours_A": {"Ni": [1.84, 1.84], "Al": [2.05, 2.05, 2.13, 2.14]}, "guest_Voronoi_volume_A3": 8.4, "largest_move_of_the_host_A": 0.17, "guest_Bader_charge_e": -2.29, "segregation_energy_eV": -1.32}}, {"form": "interstitial, 0.8 Å from the plane", "such_places_per_nm2": 42.24, "r²SCAN": {"nearest_site_of_the_clean_cell_A": 1.33, "guest_to_neighbours_A": {"Ni": [1.78, 1.98, 2.02], "Al": [1.92, 2.22, 2.24]}, "guest_Voronoi_volume_A3": 9.0, "largest_move_of_the_host_A": 0.6, "guest_Bader_charge_e": -1.82, "segregation_energy_eV": -0.42}}, {"form": "interstitial, 1.5 Å from the plane", "such_places_per_nm2": 42.24, "r²SCAN": {"nearest_site_of_the_clean_cell_A": 1.38, "guest_to_neighbours_A": {"Ni": [1.8, 1.82], "Al": [2.03, 2.06, 2.06, 2.3]}, "guest_Voronoi_volume_A3": 8.2, "largest_move_of_the_host_A": 0.42, "guest_Bader_charge_e": -2.24, "segregation_energy_eV": -0.39}}, {"form": "interstitial, 2.6 Å from the plane", "such_places_per_nm2": 42.24, "r²SCAN": {"nearest_site_of_the_clean_cell_A": 1.21, "guest_to_neighbours_A": {"Ni": [1.89, 1.91, 1.95, 1.95], "Al": [1.95, 1.96]}, "guest_Voronoi_volume_A3": 7.5, "largest_move_of_the_host_A": 0.8, "guest_Bader_charge_e": -1.79, "segregation_energy_eV": -0.37}}, {"form": "interstitial, 3.5 Å from the plane", "such_places_per_nm2": 42.24, "r²SCAN": {"nearest_site_of_the_clean_cell_A": 1.45, "guest_to_neighbours_A": {"Ni": [1.79, 1.79], "Al": [2.05, 2.06, 2.06, 2.08]}, "guest_Voronoi_volume_A3": 7.6, "largest_move_of_the_host_A": 0.35, "guest_Bader_charge_e": -2.3, "segregation_energy_eV": -0.02}}], "lowest_form": {"segregation_energy_eV": {"r²SCAN": -1.32, "PBEsol": -1.21, "RPBE": -1.14}, "agreement": "The methods agree on the sign. In r²SCAN, PBEsol and RPBE the boundary binds the guest. They span 0.18 eV, or 14% of the largest."}, "cohesion": {"method": "The cell is parted at the weakest cut that was found for the clean boundary (others may be as weak) by 13 Å of vacuum, with a dipole correction, and relaxed. The change in the work of separation is the guest's energy on the faces less that in its lowest form at the boundary (Rice and Wang's measure), so a positive one strengthens it and a negative one embrittles it. This is ideal brittle parting, with no plasticity, and it matters only as far as the guest gathers there. r²SCAN relaxed 4 of the potential's forms on the faces.", "lab_check": "Too few measurements could be compared to pass or fail our changes to cohesion in conducting compounds. r²SCAN had the right sign for 0 of 2 guests that mechanical tests find to strengthen NiAl's boundaries, or for 2 of 2 with the guest left where the cut finds it. No other compound was checked.", "doubts": ["Some of these results are doubtful; see the notes after them."], "with_the_guest_in_its_lowest_form_on_or_just_under_either_face": {"form": "added, 0.4 Å beyond the outermost plane of a face that ends in Ni, with an atom or more of the host on another's site", "r²SCAN": {"site_without_the_guest": {"neighbours": "7 Ni at a mean 2.45 Å and 3 Al at a mean 2.93 Å"}, "guest_to_the_pushed_atom_A": 1.95, "guest_off_that_site_A": 1.45, "guest_to_neighbours_A": {"Ni": [1.77, 1.87, 1.87, 2.18], "Al": [1.95]}, "largest_move_of_the_host_but_for_the_pushed_atom_A": 2.25, "guest_Bader_charge_e": -1.36, "change_in_work_function_eV": 0.1, "segregation_energy_eV": -1.96}, "change_in_work_of_separation_eV_per_guest": {"r²SCAN": -0.64, "PBEsol": -0.67, "RPBE": -0.41}, "at_this_coverage": {"r²SCAN": {"J_m2": -0.18, "percent_of_the_clean_work": -4.9}}, "agreement": "The methods agree on the sign. In r²SCAN, PBEsol and RPBE it lowers the work of separation of the boundary. They span 0.26 eV, or 39% of the largest."}, "with_the_guest_left_where_that_cut_finds_it": {"form": "added, 0.4 Å beyond the outermost plane of a face that ends in Ni", "r²SCAN": {"guest_to_neighbours_A": {"Ni": [1.84, 1.84, 1.89], "Al": [2.04]}, "largest_move_of_the_host_A": 0.28, "guest_Bader_charge_e": -1.12, "change_in_work_function_eV": 0.17, "segregation_energy_eV": -1.55}, "change_in_work_of_separation_eV_per_guest": {"r²SCAN": -0.23, "PBEsol": -0.26, "RPBE": -0.18}, "at_this_coverage": {"r²SCAN": {"J_m2": -0.06, "percent_of_the_clean_work": -1.8}}, "agreement": "The methods agree on the sign. In r²SCAN, PBEsol and RPBE it lowers the work of this parting, which isn't the easiest. They span 0.08 eV, or 31% of the largest."}, "notes_on_the_results": {"doubts": ["So its faces are metastable, and the value of a guest that disturbs them is unsure by up to about 0.7 eV."]}}, "structure": {"about": "The lowest form at the boundary, relaxed in r²SCAN, in Å, from the guest outwards. The boundary is normal to z.", "cell": [[8.1, 0.0, 0.0], [4.05, 7.015, 0.0], [0.0, 0.0, 27.127]], "atoms": "C 0.00 0.00 0.00; Ni 0.00 1.38 1.22; Ni 0.00 1.38 -1.22; Al 0.00 -1.13 1.71; Al 0.00 -1.13 -1.71; Al -2.13 -0.05 0.00; Al 2.13 -0.04 0.00; Ni -2.03 0.05 -2.61; Ni -2.03 0.05 2.61; Ni 2.03 0.05 2.61; Ni 2.03 0.05 -2.61; Ni -2.06 -2.33 1.19; Ni -2.06 -2.33 -1.19; Ni 2.06 -2.33 -1.19; Ni 2.06 -2.33 1.19; Al -2.06 2.39 1.83; Al -2.06 2.39 -1.83; Al 2.07 2.39 1.83; Al 2.07 2.39 -1.83; Al 0.00 1.21 3.57; Al 0.00 1.21 -3.57; Ni 0.00 -3.43 -2.57; Ni 0.00 -3.43 2.57; Ni 4.05 1.18 1.20; Ni 4.05 1.18 -1.20; Ni 0.00 -1.11 4.25; Ni 0.00 -1.11 -4.25; Al -4.05 -1.14 -1.85; Al -4.05 -1.14 1.85; Al 2.02 -2.29 3.54; Al 2.02 -2.29 -3.54; Al -2.03 -2.29 -3.54; Al -2.03 -2.29 3.54; Al -4.05 -3.39 0.00; Ni 2.02 2.39 4.33; Al 4.05 3.49 0.00; Ni 2.02 2.39 -4.33; Ni -2.03 2.39 4.33; Ni -2.03 2.39 -4.33; Al 2.02 0.04 5.13; Al 2.02 0.04 -5.13; Al -2.02 0.04 5.13; Al -2.02 0.04 -5.13; Al 4.05 1.21 3.55; Al 4.05 1.21 -3.55; Ni -4.05 -3.49 -2.64; Ni -4.05 -3.49 2.64; Ni -4.05 -1.15 4.36; Ni -4.05 -1.15 -4.36; Ni 0.00 1.21 6.01; Ni 0.00 1.21 -6.01; Al 0.00 -3.45 5.12; Al 0.00 -3.45 -5.12; Ni 2.03 -2.29 5.99; Ni 2.03 -2.29 -5.99; Ni -2.03 -2.29 -5.99; Ni -2.03 -2.29 5.99; Al 0.00 -1.12 6.78; Al 0.00 -1.12 -6.78; Ni 4.05 1.22 5.98; Ni 4.05 1.22 -5.98; Al -4.05 -3.47 5.15; Al -4.05 -3.47 -5.15; Al 2.03 2.38 6.81; Al 2.03 2.38 -6.81; Al -2.03 2.38 6.81; Al -2.03 2.38 -6.81; Ni 2.02 0.04 7.60; Ni 2.02 0.04 -7.60; Ni -2.02 0.04 7.60; Ni -2.02 0.05 -7.60; Al -4.05 -1.12 6.81; Al -4.05 -1.12 -6.81; Ni 0.00 -3.45 7.59; Ni 0.00 -3.45 -7.59; Al 0.00 1.21 8.47; Al 0.00 1.21 -8.47; Al 2.02 -2.29 8.46; Al 2.02 -2.29 -8.46; Al -2.03 -2.29 8.46; Al -2.03 -2.29 -8.46; Ni -4.05 -3.46 7.61; Ni -4.05 -3.46 -7.61; Ni 0.00 -1.13 9.28; Ni 0.00 -1.13 -9.28; Al 4.05 1.22 8.46; Al 4.05 1.22 -8.46; Ni 2.02 2.38 9.29; Ni 2.02 2.38 -9.29; Ni -2.03 2.38 9.29; Ni -2.03 2.38 -9.29; Ni -4.05 -1.12 9.28; Ni -4.05 -1.12 -9.28; Al 2.02 0.04 10.04; Al 2.02 0.04 -10.04; Al -2.03 0.04 10.04; Al -2.03 0.04 -10.05; Al -0.01 -3.46 10.04; Al -0.01 -3.46 -10.04; Ni -0.01 1.21 10.99; Ni -0.01 1.21 -10.99; Al -4.06 -3.46 10.05; Al -4.06 -3.46 -10.05; Ni 2.02 -2.30 10.99; Ni 2.02 -2.30 -10.99; Ni -2.03 -2.30 10.99; Ni -2.03 -2.30 -10.99; Ni 4.04 1.21 10.98; Ni 4.04 1.21 -10.98; Al -0.01 -1.13 11.80; Al -0.01 -1.13 -11.80; Al 2.02 2.38 11.80; Al 2.02 2.38 -11.80; Al -2.03 2.38 11.80; Al -2.03 2.38 -11.80; Al -4.06 -1.13 11.80; Al -4.06 -1.13 -11.80; Ni 2.02 0.04 12.38; Ni 2.02 0.04 -12.38; Ni -2.03 0.04 12.38; Ni -2.03 0.04 -12.38; Ni -0.01 -3.47 12.38; Ni -0.01 -3.47 -12.38; Ni -4.06 -3.47 12.38; Ni -4.06 -3.47 -12.38; Al -0.01 1.21 13.56; Al 2.02 -2.30 13.56; Al -2.03 -2.30 13.56; Al 4.04 1.21 13.56"}, "run_times": ["relaxations with the learned potential PET-MAD, which propose the guest's sites, 4 runs (128 atoms): 171 to 245 s each on 16 vCPUs (AMD EPYC, Intel Xeon).", "r²SCAN relaxation, 20 runs (128 to 129 atoms): 86 to 609 s each on 8 vCPUs (AMD EPYC, Intel Xeon).", "r²SCAN single point, with a search for lower electronic states, in the DFT code, 8 runs (128 to 129 atoms): 30 to 54 s each on one H200.", "r²SCAN single point, with a search for lower electronic states, in the DFT code, 2 runs (129 atoms): 35 to 55 s each on one H100.", "PBEsol stresses of the perfect crystal, for its lattice, in the DFT code (2 atoms): 5 s on 16 vCPUs (AMD EPYC).", "PBEsol single point, with a search for lower electronic states, in the DFT code, 6 runs (128 to 129 atoms): 17 to 24 s each on one H200.", "RPBE stresses of the perfect crystal, for its lattice, in the DFT code (2 atoms): 7 s on 16 vCPUs (AMD EPYC).", "RPBE single point, with a search for lower electronic states, in the DFT code, 2 runs (129 atoms): 27 to 31 s each on one H100.", "RPBE single point, with a search for lower electronic states, in the DFT code, 5 runs (128 to 129 atoms): 17 to 29 s each on one H200.", "r²SCAN single point, with a search for lower electronic states, in the DFT code, 2 runs (128 atoms): 340 to 510 s each on 16 vCPUs (AMD EPYC).", "PBEsol single point, with a search for lower electronic states, in the DFT code (129 atoms): 24 s on one H100."]}